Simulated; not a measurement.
{"formula": "ZnS", "space_group": "P6_3mc", "property": "the elastic constants, and the bulk, shear and Young's moduli", "method": {"name": "small strains, starting from the crystal as relaxed in OFR2", "program": "VASP 6.6.1", "run_in": "OFR2", "as_run": ["VASP strained the relaxed crystal, in OFR2."], "in_general": "The cell is strained slightly along each independent direction, its atoms are relaxed, and the elastic constants are read from the stresses, in the ground state's own method and magnetic order. The moduli are Hill's means for a dense polycrystal at 0 K. They say how a perfect crystal gives at first, and nothing of when it yields or breaks. Our DFT code, VASP or ABINIT gives the forces and stresses, and our own scripts fit the constants to them. Outside our DFT code they also relax the atoms, and they correct VASP's stress for its cutoff."}, "notes": ["VASP strained the relaxed crystal, in OFR2."], "values": {"bulk_modulus_in_GPa": 80, "shear_modulus_in_GPa": 33, "Young's_modulus_in_GPa": 88}, "structure": {"cell": {"a": 3.787, "c": 6.214}, "sites": [["Zn", "2b", "1/3", "2/3", 0], ["S", "2b", "1/3", "2/3", 0.374]], "relaxed_in": "OFR2", "starting_structure": "a measured one from the Crystallography Open Database"}, "notes_on_the_results": {"notes": ["Elastic constants in GPa (atoms relaxed under strains of about 1%, x along a and y in the plane of a and b): C₁₁ = 125, C₁₂ = 59.7, C₁₃ = 49.3, C₃₃ = 152, C₄₄ = 28.1.", "A polycrystal, by Hill's mean: bulk modulus 79.8 GPa, shear modulus 33.4 GPa, Young's modulus 88.0 GPa, Poisson's ratio 0.32."]}, "run_times": {"this_calculation": ["The learned potential PET-OMat, finite-difference Hessian to precondition DFT's relaxation, 4 runs (4 atoms): 9 to 10 s each on 4 vCPUs (AMD EPYC), summing to 37 s.", "VASP, OFR2 relaxation in a fixed cell for the elastic constants, 2 runs (4 atoms, 320 k-points, 3 steps): 2.3 to 2.4 min each on 4 vCPUs (AMD EPYC).", "VASP, OFR2 relaxation in a fixed cell for the elastic constants, 2 runs (4 atoms, 320 k-points, 3 steps): 77 to 87 s each on 16 vCPUs.", "Together these used 65 vCPU-minutes."]}}